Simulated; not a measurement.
{"kind": "a ferroelectric domain wall in a random alloy", "material": "Hf₀.₉₂₉Si₀.₀₇₁O₂", "phase": "the polar orthorhombic phase (Pca2₁), with its long axis a, its polar and spacer layers of oxygen stacked along b, and its polar axis c. Its non-polar parent is taken as the cubic fluorite", "condition": "on its own relaxed lattice", "wall": "180° wall on (010), with the tetragonal pattern reversed and the polar layers in register, which is locally Pbca", "domains": "B is A under the operation (a,b,−c) about a cation's site of the cubic fluorite. The tetragonal pattern is the oxygen columns' alternating shift along a.", "route": "As the wall moves, the threefold oxygens pass through the cations' plane, into the next tetrahedron along c. A layer that is half switched shears towards the monoclinic phase, and isn't counted as a form of this wall.", "method": "Plane-wave PAW DFT at 0 K, with no applied field and no zero-point energy, in the DFT code, whose builds are named with the runs below. The main method is r²SCAN+rVV10, on whose forces the structures were relaxed. The periodic cell has 168 sites and two walls, and is 35 Å long. It holds one random arrangement (number 2), with the guests spread evenly over the planes, and its lattice is the single domain's, relaxed in the host's shape. The wall's energy is the mean of four walls, from two cells in which the domains have changed places, so that the alloy's local preference for either domain cancels. One wall was then put at four places, 5.0 Å apart, which climbing elastic bands join. The learned potential PET-MAD proposed starts and steps. It relaxed 6 shaken copies of each single domain, 11 of each place of the wall and several starting paths for each band, and DFT tried the lowest. A copy of a single domain in which a row had reversed wasn't counted, though in a rich alloy one can be lower. The values in r²SCAN, PBEsol, LDA and HSE06 are single points on the main method's structures, stretched as each one's lattice of the pure host is, which tend to agree better than separate relaxations would. In a rich alloy the pure host's stretch leaves the other methods under stress. The DFT code's energies are on a shifted 2×2×1 k-mesh, at a cutoff of 540 eV (510 in HSE06). Its search for lower electronic states was on for each of those points, which were closed shells, without spin.", "numerical_checks": "One arrangement in a small cell is only a sample. Along one series of AlScN the wall's energy strayed from a smooth trend by up to about 20%. Barriers hold only for the cell that is named, since in AlN eight lone defects' effects on one changed by 100% of their mean size, on average, in a cell of twice the area.", "series": ["The 180° wall on (010), with the tetragonal pattern reversed and the polar layers in register, which is locally Pbca, moving so that the threefold oxygens pass through the cations' plane, into the next tetrahedron along c, in HfO₂ alloyed with Si, in arrangement 2, changing the share of its Hf that is replaced", "The 180° wall on (010), with the tetragonal pattern reversed and the polar layers in register, which is locally Pbca, moving so that the threefold oxygens pass through the cations' plane, into the next tetrahedron along c, in HfO₂ with about 6% of its Hf replaced, in arrangement 2, changing the guests"], "lab_check": "No measured wall energy, barrier or binding energy was found for HfO₂ or ZrO₂, so these values are unchecked. Of the first twelve 180° walls calculated in Hf₀.₅Zr₀.₅O₂, the main method's lowest is the one that is locally Pbca, which is the one that has been imaged (PMC8814215). That is a weak test, since earlier calculations agree. A preprint's line scans find more La at two of HfO₂'s walls than in the domains (arXiv:2603.15041), and our mark, set beforehand, was that La paired with a vacancy binds by over 0.05 eV at more than half of the walls. It does so at four of the six that were calculated, one of them by only 0.07 eV, and the other two give no binding, since the vacancy hops. That too is weak, as it tests only a sign, and our rule for telling a hop was settled after those runs.", "doubts": ["Some of these results are doubtful; see the notes after them."], "wall_energy_mJ_per_m2": {"r²SCAN+rVV10": 164, "r²SCAN": 193, "PBEsol": 155, "LDA": 127, "HSE06": 210}, "agreement": "The methods agree on the sign of the wall's energy, and span 40% of the largest value.", "frame": "The wall lies in the xy plane, with the domain A above it and B below, and a step moves it upwards, so that B grows. From the non-polar parent, A's cations are shifted against its anions towards +x, and B's towards −x, and at a 90° wall both towards +z as well. A row is a line of atoms along x.", "steps": [{"band": 2, "cations_beside_the_oxygens_that_move": {"Hf": 7, "Si": 1}, "barrier_upwards_and_downwards_eV": {"r²SCAN+rVV10": [0.52, 1.213], "r²SCAN": [0.529, 1.305], "PBEsol": [0.48, 1.133], "LDA": [0.488, 1.05], "HSE06": [0.553, 1.381]}}, {"band": 3, "cations_beside_the_oxygens_that_move": {"Hf": 8}, "barrier_upwards_and_downwards_eV": {"r²SCAN+rVV10": [0.893, 0.983], "r²SCAN": [0.909, 1.004], "PBEsol": [0.847, 0.922], "LDA": [0.879, 0.946], "HSE06": [0.963, 1.059]}}], "in_r²SCAN+rVV10": {"lattice_Å": {"a": 5.272, "b": 4.974, "c": 5.013}, "shift_between_the_domains_as_a_share_of_the_pure_host's": 1.094, "wall's_area_in_the_cell_Å2": 52.9, "pure_host's_wall_energy_mJ_per_m2": -39, "bonds_and_charges": {"about": "An ion's neighbours are the counter-ions within 1.27 times the mean of its three shortest bonds.", "in_a_single_domain": {"O": {"least_and_most_Bader_charge": [-1.53, -1.29]}, "Hf": {"ions_by_number_of_neighbours": {"6": 6, "7": 46}, "shortest_mean_longest_bond_Å": [1.955, 2.143, 2.54], "least_and_most_Bader_charge": [2.71, 2.74]}, "Si": {"ions_by_number_of_neighbours": {"5": 1, "6": 3}, "shortest_mean_longest_bond_Å": [1.697, 1.826, 2.11], "least_and_most_Bader_charge": [3.3, 3.31]}}, "within_2.9_Å_of_the_walls": {"O": {"least_and_most_Bader_charge": [-1.52, -1.31]}, "Hf": {"ions_by_number_of_neighbours": {"6": 1, "7": 13}, "shortest_mean_longest_bond_Å": [1.987, 2.146, 2.379], "least_and_most_Bader_charge": [2.7, 2.74]}, "Si": {"ions_by_number_of_neighbours": {"5": 1, "6": 1}, "shortest_mean_longest_bond_Å": [1.689, 1.832, 1.942], "least_and_most_Bader_charge": [3.27, 3.27]}}}, "about_the_shift_between_the_domains": "It's the oxygens' travel on this route, which grows as the polar distortion weakens."}, "gap_on_the_k-mesh,_which_misses_Γ,_in_a_single_domain_and_with_the_walls_eV": {"r²SCAN+rVV10": [4.69, 4.35], "HSE06": [5.8, 5.45]}, "structure_in_r²SCAN+rVV10": {"about": "The atoms within 2.9 Å of the plane where the domains were joined, in Å.", "cell": [[5.013, 5.272, 0.0], [-5.013, 5.272, 0.0], [-0.233, 0.373, 34.743]], "atoms": ["O -0.596 2.003 -2.388", "O -3.128 5.953 -2.072", "O 1.664 3.341 -2.756", "O -0.734 7.160 -2.223", "O -3.094 0.711 -2.124", "O -5.682 4.554 -2.837", "O -3.286 3.391 -2.783", "Hf 0.044 0.225 -1.240", "Hf 2.542 2.399 -1.101", "Hf 0.038 5.456 -1.212", "Hf -2.403 2.542 -1.210", "O 1.352 1.321 0.418", "O -1.144 6.599 0.141", "O 1.300 3.890 -0.184", "O 3.800 4.039 -0.287", "O 1.331 6.758 0.166", "O -1.176 1.305 0.112", "O -3.648 4.125 -0.045", "O -1.142 3.939 -0.413", "Hf -0.098 2.952 1.068", "Si -3.066 5.114 1.387", "Hf -0.054 8.096 1.030", "Hf 2.493 5.151 1.043", "O 0.335 2.117 2.881", "O -2.252 5.999 2.623", "O 0.569 4.696 2.047", "O 3.074 3.414 2.066", "O 0.422 7.318 2.814", "O -2.042 0.854 2.763", "O -4.547 4.739 2.108", "O -2.171 3.616 1.964"]}, "notes_on_the_results": {"doubts": ["Band 1 has more humps than its images resolve, so a lower form or path may have been missed."]}, "run_times": ["r²SCAN+rVV10 relaxation of the unit cell, with starts or steps proposed by the learned potential PET-MAD, and its Berry phases (12 atoms): 73 s on 8 vCPUs (AMD EPYC).", "r²SCAN+rVV10 relaxations and elastic bands of a clean wall in the DFT code, with starts or steps proposed by the learned potential PET-MAD (84 atoms): 2,595 s on 8 vCPUs (AMD EPYC).", "r²SCAN+rVV10 single points, with a search for lower electronic states (84 atoms): 558 s on 8 vCPUs (AMD EPYC).", "r²SCAN+rVV10 relaxations of the alloy's two single domains, in the DFT code, with starts or steps proposed by the learned potential PET-MAD (168 atoms): 524 s on 16 vCPUs (AMD EPYC).", "r²SCAN+rVV10 relaxations of the alloy with the wall at one place, in the DFT code, with starts or steps proposed by the learned potential PET-MAD, 5 runs (168 atoms): 327 to 923 s each on 16 vCPUs (AMD EPYC, Intel Xeon).", "r²SCAN+rVV10 elastic bands of one step of the wall, in the DFT code, with starts or steps proposed by the learned potential PET-MAD, 3 runs (168 atoms): 3,442 to 10,442 s each on 16 vCPUs (AMD EPYC 9755, Intel Xeon, Intel Xeon Platinum 8259CL).", "r²SCAN+rVV10 single points, with a search for lower electronic states (168 atoms): 1,835 s on 16 vCPUs (AMD EPYC).", "r²SCAN relaxation of the unit cell, with starts or steps proposed by the learned potential PET-MAD, and its Berry phases (12 atoms): 61 s on 8 vCPUs (AMD EPYC).", "r²SCAN single points, with a search for lower electronic states (168 atoms): 3,579 s on 16 vCPUs (AMD EPYC 9755).", "PBEsol relaxation of the unit cell, with starts or steps proposed by the learned potential PET-MAD, and its Berry phases (12 atoms): 63 s on 8 vCPUs (AMD EPYC).", "PBEsol single points, with a search for lower electronic states (168 atoms): 441 s on 16 vCPUs (Intel Xeon).", "LDA relaxation of the unit cell, with starts or steps proposed by the learned potential PET-MAD, and its Berry phases (12 atoms): 55 s on 8 vCPUs (AMD EPYC).", "LDA single points, with a search for lower electronic states (168 atoms): 418 s on 16 vCPUs (Intel Xeon).", "HSE06 relaxation of the unit cell, with starts or steps proposed by the learned potential PET-MAD (12 atoms): 63 s on 8 vCPUs (AMD EPYC).", "HSE06 single points, with a search for lower electronic states (168 atoms): 223 s on one H100."]}